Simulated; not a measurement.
{"material": "TiB₂ on AlSb(001)", "family": "semiconductors under one contact", "design": {"semiconductor": "AlSb", "face": "(001)", "contact": "TiB2"}, "name": "TiB₂ on AlSb(001)", "semiconductor": "AlSb", "semiconductor_face": "(001)", "contact": "TiB2", "contact_structure": "AlB₂ type", "contact_space_group": "P6/mmm", "spin": "none, so any magnetic order is left out", "terminating_element": null, "segregated_element": null, "method": "Periodic cells of alternating semiconductor and contact, each with two interfaces and its own orientation of the contact, which takes the strain. The learned potential PET-MAD chose each cell's endings and arrangement. Our DFT code then relaxed all but the semiconductor's middle in r²SCAN (PAW, 480 eV). A barrier joins r²SCAN's Fermi level to the bulk's HSE06 band edges through the electrostatic potential in that middle, with spin–orbit coupling in the valence edge. It and the interface energy are means of the cell's two interfaces. The interface energy is against the bulk semiconductor and the strained contact, whose strain energy is the learned potential's, at the chemical potentials given, which are in the middle of any range that is left free, and against the pure element for any added atoms. That with no reservoir has each cell at the potentials that favour it least, of those that the two crystals allow. A relaxation has settled once its forces are under 0.12 eV/Å and the next step promises under 0.03 eV, or once they are under 0.35 eV/Å and two steps have gained under 0.03 eV.", "check_against_measurements": {"summary": "The calculated electron barriers were compared with 84 published values, for cleanly laid metals and a few silicides on 16 semiconductors, and their difference between two semiconductors under one contact was 0.42 eV off (root mean square), or 0.38 eV without two partly finished cases. Diamond, SiC, GaN and ZnO were then set aside, as their barriers had been 0.6 to 1.2 eV off in separate checks of changing the contact, and on the other eleven it was 0.30 eV off, against 0.58 eV for predicting none, with barriers that were 0.16 eV too low on average, and nearly 0.4 eV on ZnS, ZnTe and CdTe. The difference between two contacts on one III–V crystal was worse than predicting none, and so was that between two nitrides or other such compounds on Si or Ge. On Ge, counting a later comparison, six of the seven contacts that were calculated under 0.35 eV measure 0.49 to 0.60. The ordered alloys, InAs, GaSb, AlSb, AlP, BP, BAs, BeTe, CdSe, the polar faces of CdS, compound contacts on any of these but Si and Ge, hole barriers, interface energies and the effect of changing the face are unchecked.", "properties": {"electron barrier": {"bar": "missed, with an error in a change of 0.42 eV, against a bar of 0.40 and 1.50 for predicting no change, once two partly finished cases are counted", "least_change_taken_as_resolved": "0.45 eV"}}, "failed": {"a barrier's change between two contacts on one III–V crystal": "an error in a change of 0.22 eV, against a bar of 0.40 and 0.17 for predicting no change", "a barrier's change between two nitrides or other such compounds on Si or Ge": "an error in a change of 0.36 eV, against a bar of 0.40 and 0.26 for predicting no change"}}, "notes": ["every interface is clean and at 0 K; the search lets the outer 3 to 4 Å of each crystal mix, which for a reactive metal can take up most or all of the contact, as that may be only 11 Å thick", "the search is short and can miss the lowest arrangement, and the barriers have no image lowering or band bending", "the k-mesh is shifted to leave out the zone's centre, so states at a band's very edge aren't sampled; a negative barrier means that the Fermi level lies in the band, and its size is rough", "VASP supplied the band edges' small steps from the k-mesh to the true extrema, and the spin–orbit shift"], "caution": "Some of these results are doubtful; see the notes after them.", "electron_barrier_eV": 0.88, "hole_barrier_eV": 0.69, "hse06_band_gap_eV": 1.57, "interface_energy_J_per_m2": 2.06, "interface_energy_with_no_reservoir_J_per_m2": 3.64, "values_are": "means over the cells", "cells_without_a_result": 0, "barrier_standard_error_eV": 0.1, "barrier_standard_error_is": "from the 0.14 eV by which such a contact's cells usually scatter", "chemical_potentials_against_the_elements_eV": {"Al": -0.27, "Sb": -0.27, "Ti": -1.68, "B": -0.84}, "cells": [{"contact_face": "(0001)", "contact_strains_percent": [2.2, -1.7], "area_angstrom2": 95.5, "formula": "Al41B96Sb45Ti59", "electron_barrier_eV": 0.95, "hole_barrier_eV": 0.62, "interface_energy_J_per_m2": 2.07, "rough_electron_barriers_at_the_semiconductors_upper_and_lower_faces_from_the_field_in_its_middle_eV": [0.87, 1.03], "k_mesh": [4, 2, 1], "largest_force_eV_per_angstrom": 0.054, "relaxation_settled": true, "thickest_mixed_layer_angstrom": 0.0, "contact_atoms": 155, "contact_atoms_over_3.6_angstrom_from_the_semiconductors": 126, "structure_from_the_learned_potential": {"lattice_angstrom": [[4.37, 4.37, 0.0], [-13.11, 8.74, 0.0], [3.029, -4.385, 40.983]], "species": ["Ti", "Ti", "Ti", "Ti", "Ti", "Ti", "Ti", "Ti", "Ti", "Ti", "Ti", "Ti", "B", "B", "B", "B", "B", "B", "B", "B", "B", "B", "B", "B", "B", "B", "B", "B", "B", "B", "B", "B", "B", "B", "B", "B", "Ti", "Ti", "Ti", "Ti", "Ti", "Ti", "Ti", "Ti", "Ti", "Ti", "Ti", "Ti", "Sb", "Al", "Sb", "Al", "Al", "Sb", "Al", "Al", "Sb", "Sb", "Al", "Sb", "Sb", "Sb", "Sb", "Sb", "Al", "Al", "Al", "Al", "Al", "Sb", "Sb", "Sb", "Sb", "Sb", "Al", "Al", "Al", "Al", "Al", "Sb", "Sb", "Sb", "Sb", "Sb", "Al", "Al", "Al", "Al", "Al", "Sb", "Sb", "Sb", "Sb", "Sb", "Al", "Al", "Al", "Al", "Al", "Sb", "Sb", "Sb", "Sb", "Sb", "Al", "Al", "Al", "Al", "Al", "Sb", "Sb", "Sb", "Sb", "Sb", "Al", "Al", "Al", "Al", "Al", "Sb", "Sb", "Sb", "Sb", "Sb", "Al", "Sb", "Al", "Sb", "Al", "Al", "Al", "Sb", "Sb", "Sb", "Ti", "Ti", "Ti", "Ti", "Ti", "Ti", "Ti", "Ti", "Ti", "Ti", "Ti", "B", "B", "B", "B", "B", "B", "B", "B", "B", "B", "B", "B", "B", "B", "B", "B", "B", "B", "B", "B", "B", "B", "B", "B", "Ti", "Ti", "Ti", "Ti", "Ti", "Ti", "Ti", "Ti", "Ti", "Ti", "Ti", "Ti", "B", "B", "B", "B", "B", "B", "B", "B", "B", "B", "B", "B", "B", "B", "B", "B", "B", "B", "B", "B", "B", "B", "B", "B", "Ti", "Ti", "Ti", "Ti", "Ti", "Ti", "Ti", "Ti", "Ti", "Ti", "Ti", "Ti", "B", "B", "B", "B", "B", "B", "B", "B", "B", "B", "B", "B", "B", "B", "B", "B", "B", "B", "B", "B", "B", "B", "B", "B"], "cartesian_positions_angstrom": [[-8.113, 6.863, -18.072], [-5.925, 9.051, -18.072], [-11.028, 7.59, -18.063], [-8.842, 9.778, -18.062], [-5.194, 6.134, -18.062], [1.353, 1.766, -18.049], [-3.012, 8.319, -18.057], [3.538, 3.951, -18.046], [-1.564, 2.501, -18.038], [0.621, 4.686, -18.037], [-4.472, 3.226, -18.038], [-2.287, 5.412, -18.038], [-6.405, 7.351, -16.491], [-7.628, 8.572, -16.484], [-10.54, 9.281, -16.461], [-5.445, 10.751, -16.472], [-6.901, 5.65, -16.464], [-4.229, 9.537, -16.464], [-9.328, 8.071, -16.458], [-8.357, 11.472, -16.448], [-5.687, 4.437, -16.443], [2.321, 5.168, -16.437], [-4.712, 7.838, -16.449], [0.138, 2.979, -16.437], [-10.045, 10.984, -16.439], [-0.348, 1.285, -16.431], [-12.238, 8.792, -16.437], [-7.141, 10.265, -16.445], [1.838, 3.466, -16.428], [-3.5, 6.628, -16.431], [-2.77, 3.716, -16.419], [-0.584, 5.899, -16.409], [-3.99, 4.936, -16.406], [-1.804, 7.116, -16.405], [1.105, 6.387, -16.396], [-1.075, 4.201, -16.396], [-8.063, 6.904, -14.967], [1.375, 1.743, -14.945], [-5.943, 9.038, -14.946], [3.543, 3.968, -14.915], [-3.036, 8.348, -14.878], [-8.85, 9.732, -14.886], [-5.257, 6.141, -14.873], [-4.463, 3.267, -14.852], [-2.287, 5.434, -14.853], [-1.566, 2.477, -14.847], [0.64, 4.652, -14.843], [-11.018, 7.576, -14.844], [-4.943, 10.484, -12.776], [-6.65, 7.546, -12.703], [-8.692, 11.43, -12.652], [-10.734, 9.363, -12.636], [2.341, 4.966, -12.63], [0.222, 2.626, -12.624], [-2.695, 3.873, -12.619], [-5.823, 4.448, -12.605], [-3.729, 6.732, -12.576], [-0.477, 6.035, -12.559], [-6.748, 10.912, -10.85], [-6.501, 4.905, -10.051], [-6.617, 8.34, -10.058], [-2.291, 3.656, -9.947], [2.172, 5.095, -9.946], [-10.864, 8.997, -9.939], [-4.317, 8.649, -8.649], [-0.052, 4.382, -8.574], [-0.01, 0.12, -8.493], [-4.455, 4.321, -8.484], [-8.708, 8.668, -8.432], [0.032, 2.256, -6.924], [-8.771, 6.444, -6.968], [-8.722, 10.957, -7.002], [-0.061, 6.517, -6.94], [-4.322, 6.537, -6.975], [-6.555, 10.925, -5.408], [-2.185, 6.555, -5.408], [-6.555, 6.555, -5.408], [2.185, 2.185, -5.408], [-2.185, 2.185, -5.408], [-10.925, 8.74, -3.863], [-6.555, 4.37, -3.863], [-6.555, 8.74, -3.863], [2.185, 4.37, -3.863], [-2.185, 4.37, -3.863], [-4.37, 8.74, -2.318], [0.0, 4.37, -2.318], [-4.37, 4.37, -2.318], [-8.74, 8.74, -2.318], [-8.74, 13.11, -2.318], [-8.74, 6.555, -0.772], [0.0, 6.555, -0.772], [-4.37, 6.555, -0.772], [-8.74, 10.925, -0.772], [0.0, 2.185, -0.772], [-2.185, 6.555, 0.772], [2.185, 2.185, 0.772], [-2.185, 2.185, 0.772], [-6.555, 6.555, 0.772], [-6.555, 10.925, 0.772], [-6.555, 4.37, 2.318], [2.185, 4.37, 2.318], [-2.185, 4.37, 2.318], [-6.555, 8.74, 2.318], [-10.925, 8.74, 2.318], [0.0, 4.37, 3.863], [-8.74, 8.74, 3.863], [-8.74, 13.11, 3.863], [-4.37, 4.37, 3.863], [-4.37, 8.74, 3.863], [0.0, 6.555, 5.408], [-8.74, 10.925, 5.408], [0.0, 2.185, 5.408], [-4.37, 6.555, 5.408], [-8.74, 6.555, 5.408], [2.192, 2.098, 6.996], [-6.587, 6.59, 6.994], [-6.561, 10.878, 6.977], [-2.159, 2.216, 6.99], [-2.178, 6.567, 6.954], [1.584, 4.363, 8.37], [-1.359, 4.448, 8.407], [-7.129, 8.736, 8.493], [-10.295, 8.659, 8.491], [-2.548, 8.71, 8.481], [-4.846, 8.852, 9.915], [-3.533, 2.878, 10.976], [-11.174, 8.634, 11.031], [-0.136, 2.043, 11.035], [-1.81, 8.274, 11.035], [-1.282, 4.941, 11.057], [1.824, 4.378, 11.062], [-8.909, 10.921, 11.107], [-4.698, 6.385, 11.109], [-8.867, 6.141, 12.003], [-2.962, 4.691, 13.237], [-2.153, 1.724, 13.256], [-6.491, 8.324, 13.276], [0.039, 3.907, 13.272], [-9.409, 8.971, 13.289], [-0.788, 6.852, 13.274], [-7.168, 11.19, 13.311], [-3.65, 7.71, 13.317], [2.918, 3.207, 13.346], [-5.95, 5.438, 13.356], [0.788, 0.965, 13.361], [-1.705, 3.449, 14.798], [0.48, 5.639, 14.8], [-4.631, 4.194, 14.812], [-3.405, 2.968, 14.807], [-2.45, 6.379, 14.819], [-1.223, 5.146, 14.818], [-4.142, 5.896, 14.841], [-10.641, 10.228, 14.852], [3.418, 4.9, 14.845], [-8.461, 12.405, 14.856], [-0.472, 2.228, 14.845], [1.228, 2.71, 14.849], [-8.949, 10.718, 14.867], [1.71, 4.419, 14.855], [-7.732, 9.506, 14.88], [-9.9, 7.309, 14.889], [-1.958, 8.083, 14.878], [-11.123, 8.523, 14.893], [-8.228, 7.823, 14.899], [-5.348, 7.115, 14.901], [-7.038, 6.626, 14.918], [-3.18, 9.315, 14.913], [-6.045, 10.001, 14.92], [-4.851, 8.801, 14.924], [-2.911, 4.664, 16.448], [-2.181, 1.753, 16.452], [-0.723, 6.847, 16.454], [0.004, 3.937, 16.454], [2.93, 3.203, 16.474], [0.743, 1.019, 16.475], [-9.451, 9.034, 16.498], [-5.816, 5.392, 16.492], [-7.265, 11.219, 16.501], [-3.631, 7.577, 16.492], [-6.545, 8.311, 16.509], [-8.729, 6.128, 16.517], [-7.026, 6.606, 18.107], [-4.113, 5.874, 18.087], [-4.842, 8.791, 18.108], [-1.928, 8.059, 18.09], [-3.387, 2.962, 18.07], [-0.473, 2.235, 18.077], [-10.669, 10.249, 18.094], [-1.202, 5.146, 18.071], [1.712, 4.42, 18.078], [-8.484, 12.434, 18.094], [-9.941, 7.337, 18.108], [-7.756, 9.522, 18.111], [-8.245, 7.825, 18.111], [-5.331, 7.094, 18.105], [-6.06, 10.01, 18.113], [-3.146, 9.279, 18.101], [-4.603, 4.178, 18.079], [-1.692, 3.451, 18.069], [1.223, 2.725, 18.083], [-2.418, 6.362, 18.079], [0.494, 5.635, 18.069], [3.407, 4.909, 18.082], [-11.159, 8.553, 18.105], [-8.973, 10.738, 18.102], [-8.729, 6.124, 19.717], [-5.813, 5.391, 19.704], [-6.544, 8.308, 19.718], [-3.628, 7.576, 19.704], [-0.714, 6.846, 19.69], [-2.172, 1.75, 19.692], [0.739, 1.026, 19.708], [-2.899, 4.661, 19.69], [0.013, 3.935, 19.693], [2.924, 3.21, 19.707], [-7.274, 11.224, 19.718], [-9.458, 9.039, 19.718], [-7.028, 6.606, 21.321], [-4.112, 5.876, 21.308], [-4.842, 8.791, 21.321], [-1.927, 8.061, 21.308], [-3.382, 2.962, 21.301], [-0.469, 2.235, 21.313], [-10.669, 10.25, 21.327], [-1.197, 5.146, 21.302], [1.715, 4.42, 21.313], [-8.484, 12.435, 21.326], [-9.942, 7.337, 21.329], [-7.757, 9.521, 21.328], [-8.246, 7.825, 21.329], [-5.331, 7.094, 21.316], [-6.062, 10.01, 21.329], [-3.146, 9.279, 21.316], [-4.601, 4.179, 21.304], [-1.687, 3.451, 21.306], [1.226, 2.725, 21.32], [-2.416, 6.364, 21.304], [0.499, 5.636, 21.306], [3.41, 4.91, 21.32], [-11.159, 8.554, 21.331], [-8.974, 10.739, 21.331]]}, "structure_relaxed_in_r2scan": {"lattice_angstrom": [[4.37, 4.37, 0.0], [-13.11, 8.74, 0.0], [3.008, -4.367, 40.957]], "species": ["Ti", "Ti", "Ti", "Ti", "Ti", "Ti", "Ti", "Ti", "Ti", "Ti", "Ti", "Ti", "B", "B", "B", "B", "B", "B", "B", "B", "B", "B", "B", "B", "B", "B", "B", "B", "B", "B", "B", "B", "B", "B", "B", "B", "Ti", "Ti", "Ti", "Ti", "Ti", "Ti", "Ti", "Ti", "Ti", "Ti", "Ti", "Ti", "Sb", "Al", "Sb", "Al", "Al", "Sb", "Al", "Al", "Sb", "Sb", "Al", "Sb", "Sb", "Sb", "Sb", "Sb", "Al", "Al", "Al", "Al", "Al", "Sb", "Sb", "Sb", "Sb", "Sb", "Al", "Al", "Al", "Al", "Al", "Sb", "Sb", "Sb", "Sb", "Sb", "Al", "Al", "Al", "Al", "Al", "Sb", "Sb", "Sb", "Sb", "Sb", "Al", "Al", "Al", "Al", "Al", "Sb", "Sb", "Sb", "Sb", "Sb", "Al", "Al", "Al", "Al", "Al", "Sb", "Sb", "Sb", "Sb", "Sb", "Al", "Al", "Al", "Al", "Al", "Sb", "Sb", "Sb", "Sb", "Sb", "Al", "Sb", "Al", "Sb", "Al", "Al", "Al", "Sb", "Sb", "Sb", "Ti", "Ti", "Ti", "Ti", "Ti", "Ti", "Ti", "Ti", "Ti", "Ti", "Ti", "B", "B", "B", "B", "B", "B", "B", "B", "B", "B", "B", "B", "B", "B", "B", "B", "B", "B", "B", "B", "B", "B", "B", "B", "Ti", "Ti", "Ti", "Ti", "Ti", "Ti", "Ti", "Ti", "Ti", "Ti", "Ti", "Ti", "B", "B", "B", "B", "B", "B", "B", "B", "B", "B", "B", "B", "B", "B", "B", "B", "B", "B", "B", "B", "B", "B", "B", "B", "Ti", "Ti", "Ti", "Ti", "Ti", "Ti", "Ti", "Ti", "Ti", "Ti", "Ti", "Ti", "B", "B", "B", "B", "B", "B", "B", "B", "B", "B", "B", "B", "B", "B", "B", "B", "B", "B", "B", "B", "B", "B", "B", "B"], "cartesian_positions_angstrom": [[-8.1, 6.856, -18.07], [-5.914, 9.044, -18.066], [-11.016, 7.586, -18.056], [-8.831, 9.774, -18.056], [-5.184, 6.128, -18.053], [1.367, 1.761, -18.04], [-3.001, 8.314, -18.05], [3.552, 3.946, -18.04], [-1.553, 2.494, -18.028], [0.633, 4.681, -18.026], [-4.461, 3.22, -18.031], [-2.277, 5.405, -18.032], [-6.395, 7.343, -16.477], [-7.616, 8.56, -16.47], [-10.524, 9.277, -16.45], [-5.434, 10.747, -16.465], [-6.892, 5.645, -16.453], [-4.216, 9.53, -16.459], [-9.312, 8.063, -16.45], [-8.345, 11.47, -16.439], [-5.676, 4.434, -16.428], [2.333, 5.162, -16.426], [-4.707, 7.832, -16.445], [0.155, 2.972, -16.425], [-10.03, 10.978, -16.428], [-0.339, 1.28, -16.423], [-12.221, 8.792, -16.429], [-7.129, 10.258, -16.439], [1.852, 3.463, -16.418], [-3.491, 6.618, -16.43], [-2.761, 3.708, -16.406], [-0.573, 5.89, -16.409], [-3.981, 4.929, -16.408], [-1.795, 7.108, -16.409], [1.112, 6.382, -16.394], [-1.066, 4.192, -16.392], [-8.068, 6.884, -14.97], [1.388, 1.742, -14.934], [-5.932, 9.044, -14.956], [3.564, 3.966, -14.912], [-3.027, 8.323, -14.894], [-8.823, 9.731, -14.884], [-5.231, 6.143, -14.887], [-4.466, 3.247, -14.853], [-2.27, 5.424, -14.868], [-1.551, 2.477, -14.846], [0.639, 4.653, -14.848], [-11.012, 7.572, -14.872], [-4.955, 10.474, -12.765], [-6.816, 7.816, -12.714], [-8.656, 11.397, -12.66], [-10.762, 9.26, -12.644], [2.305, 4.795, -12.62], [0.228, 2.598, -12.629], [-2.634, 3.926, -12.606], [-5.962, 4.53, -12.609], [-3.78, 6.734, -12.584], [-0.454, 6.086, -12.556], [-6.705, 11.012, -10.814], [-6.486, 4.971, -10.026], [-6.645, 8.454, -10.045], [-2.276, 3.64, -9.938], [2.188, 5.098, -9.944], [-10.848, 9.112, -9.929], [-4.297, 8.644, -8.656], [-0.038, 4.375, -8.561], [0.014, 0.109, -8.488], [-4.461, 4.308, -8.482], [-8.717, 8.67, -8.402], [0.031, 2.246, -6.918], [-8.77, 6.434, -6.958], [-8.727, 10.961, -6.98], [-0.054, 6.508, -6.931], [-4.333, 6.523, -6.974], [-6.555, 10.925, -5.408], [-2.185, 6.555, -5.408], [-6.555, 6.555, -5.408], [2.185, 2.185, -5.408], [-2.185, 2.185, -5.408], [-10.925, 8.74, -3.863], [-6.555, 4.37, -3.863], [-6.555, 8.74, -3.863], [2.185, 4.37, -3.863], [-2.185, 4.37, -3.863], [-4.37, 8.74, -2.318], [0.0, 4.37, -2.318], [-4.37, 4.37, -2.318], [-8.74, 8.74, -2.318], [-8.74, 13.11, -2.318], [-8.74, 6.555, -0.772], [0.0, 6.555, -0.772], [-4.37, 6.555, -0.772], [-8.74, 10.925, -0.772], [0.0, 2.185, -0.772], [-2.185, 6.555, 0.772], [2.185, 2.185, 0.772], [-2.185, 2.185, 0.772], [-6.555, 6.555, 0.772], [-6.555, 10.925, 0.772], [-6.555, 4.37, 2.318], [2.185, 4.37, 2.318], [-2.185, 4.37, 2.318], [-6.555, 8.74, 2.318], [-10.925, 8.74, 2.318], [0.0, 4.37, 3.863], [-8.74, 8.74, 3.863], [-8.74, 13.11, 3.863], [-4.37, 4.37, 3.863], [-4.37, 8.74, 3.863], [0.0, 6.555, 5.408], [-8.74, 10.925, 5.408], [0.0, 2.185, 5.408], [-4.37, 6.555, 5.408], [-8.74, 6.555, 5.408], [2.192, 2.1, 6.984], [-6.584, 6.59, 6.994], [-6.561, 10.84, 6.978], [-2.163, 2.218, 6.985], [-2.174, 6.571, 6.952], [1.596, 4.363, 8.371], [-1.346, 4.44, 8.389], [-7.165, 8.71, 8.521], [-10.346, 8.64, 8.494], [-2.537, 8.718, 8.482], [-4.819, 8.841, 9.919], [-3.573, 2.804, 10.959], [-11.114, 8.63, 11.082], [-0.087, 2.059, 10.999], [-1.828, 8.341, 11.058], [-1.432, 4.91, 11.027], [2.063, 4.341, 11.022], [-8.887, 10.876, 11.096], [-4.607, 6.349, 11.089], [-8.959, 6.152, 11.957], [-2.967, 4.684, 13.232], [-2.157, 1.739, 13.241], [-6.502, 8.361, 13.301], [0.034, 3.924, 13.242], [-9.409, 8.982, 13.318], [-0.775, 6.884, 13.26], [-7.173, 11.194, 13.329], [-3.68, 7.724, 13.334], [2.93, 3.209, 13.33], [-5.945, 5.465, 13.363], [0.773, 0.992, 13.348], [-1.708, 3.468, 14.77], [0.476, 5.655, 14.783], [-4.638, 4.211, 14.807], [-3.408, 2.982, 14.795], [-2.456, 6.396, 14.797], [-1.227, 5.165, 14.789], [-4.146, 5.913, 14.826], [-10.649, 10.236, 14.837], [3.412, 4.914, 14.823], [-8.461, 12.422, 14.844], [-0.476, 2.243, 14.819], [1.223, 2.728, 14.825], [-8.955, 10.735, 14.85], [1.708, 4.432, 14.825], [-7.742, 9.525, 14.883], [-9.908, 7.325, 14.892], [-1.96, 8.096, 14.856], [-11.129, 8.538, 14.873], [-8.231, 7.84, 14.888], [-5.351, 7.129, 14.901], [-7.037, 6.646, 14.896], [-3.183, 9.326, 14.898], [-6.057, 10.012, 14.911], [-4.86, 8.813, 14.908], [-2.916, 4.679, 16.423], [-2.188, 1.767, 16.424], [-0.722, 6.854, 16.425], [-0.001, 3.951, 16.423], [2.922, 3.219, 16.453], [0.73, 1.039, 16.452], [-9.459, 9.044, 16.478], [-5.827, 5.406, 16.469], [-7.271, 11.235, 16.483], [-3.633, 7.592, 16.469], [-6.552, 8.325, 16.5], [-8.735, 6.143, 16.516], [-7.032, 6.618, 18.092], [-4.117, 5.886, 18.068], [-4.846, 8.803, 18.09], [-1.932, 8.071, 18.069], [-3.392, 2.974, 18.052], [-0.48, 2.248, 18.058], [-10.677, 10.263, 18.076], [-1.207, 5.159, 18.052], [1.704, 4.434, 18.058], [-8.492, 12.448, 18.077], [-9.946, 7.349, 18.098], [-7.762, 9.535, 18.098], [-8.254, 7.839, 18.098], [-5.338, 7.107, 18.093], [-6.068, 10.024, 18.098], [-3.153, 9.293, 18.092], [-4.609, 4.19, 18.059], [-1.699, 3.465, 18.05], [1.213, 2.741, 18.064], [-2.424, 6.375, 18.058], [0.486, 5.65, 18.05], [3.398, 4.925, 18.062], [-11.168, 8.569, 18.081], [-8.984, 10.754, 18.081], [-8.736, 6.137, 19.695], [-5.82, 5.402, 19.681], [-6.551, 8.322, 19.694], [-3.634, 7.588, 19.682], [-0.722, 6.859, 19.67], [-2.179, 1.763, 19.671], [0.731, 1.038, 19.685], [-2.906, 4.674, 19.672], [0.005, 3.949, 19.671], [2.916, 3.223, 19.683], [-7.283, 11.238, 19.696], [-9.467, 9.053, 19.696], [-7.034, 6.619, 21.299], [-4.119, 5.888, 21.289], [-4.849, 8.804, 21.298], [-1.934, 8.073, 21.286], [-3.389, 2.974, 21.281], [-0.477, 2.247, 21.291], [-10.676, 10.262, 21.305], [-1.204, 5.158, 21.283], [1.708, 4.431, 21.294], [-8.492, 12.446, 21.305], [-9.948, 7.348, 21.309], [-7.764, 9.534, 21.309], [-8.255, 7.839, 21.307], [-5.34, 7.108, 21.296], [-6.071, 10.024, 21.307], [-3.154, 9.293, 21.297], [-4.609, 4.191, 21.282], [-1.696, 3.463, 21.287], [1.216, 2.737, 21.299], [-2.424, 6.377, 21.281], [0.49, 5.647, 21.283], [3.402, 4.922, 21.298], [-11.168, 8.567, 21.307], [-8.983, 10.752, 21.31]]}}, {"contact_face": "(10-10)", "contact_strains_percent": [2.2, -4.1], "area_angstrom2": 38.2, "formula": "Al16B40Sb18Ti24", "electron_barrier_eV": 0.82, "hole_barrier_eV": 0.75, "interface_energy_J_per_m2": 2.05, "rough_electron_barriers_at_the_semiconductors_upper_and_lower_faces_from_the_field_in_its_middle_eV": [0.71, 0.93], "k_mesh": [4, 4, 1], "largest_force_eV_per_angstrom": 0.071, "relaxation_settled": true, "thickest_mixed_layer_angstrom": 0.0, "contact_atoms": 64, "contact_atoms_over_3.6_angstrom_from_the_semiconductors": 50, "structure_from_the_learned_potential": {"lattice_angstrom": [[4.37, 4.37, 0.0], [-4.37, 4.37, 0.0], [-3.271, 1.1, 41.069]], "species": ["Ti", "Ti", "Ti", "Ti", "B", "B", "B", "B", "B", "B", "B", "B", "Ti", "Ti", "Ti", "Ti", "Al", "Al", "Sb", "Sb", "Sb", "Sb", "Al", "Al", "Sb", "Sb", "Al", "Al", "Sb", "Sb", "Al", "Al", "Sb", "Sb", "Al", "Al", "Sb", "Sb", "Al", "Al", "Sb", "Sb", "Al", "Al", "Sb", "Sb", "Al", "Al", "Sb", "Sb", "Ti", "Ti", "Ti", "Ti", "B", "B", "B", "B", "B", "B", "B", "B", "Ti", "Ti", "Ti", "Ti", "B", "B", "B", "B", "B", "B", "B", "B", "Ti", "Ti", "Ti", "Ti", "B", "B", "B", "B", "B", "B", "B", "B", "Ti", "Ti", "Ti", "Ti", "B", "B", "B", "B", "B", "B", "B", "B"], "cartesian_positions_angstrom": [[1.087, 1.087, -17.039], [-1.1, 3.274, -17.038], [3.27, 3.274, -17.039], [1.087, 5.458, -17.038], [3.272, 5.455, -16.149], [1.086, 7.645, -16.149], [1.088, 3.273, -16.147], [-1.1, 5.457, -16.145], [-0.007, 2.18, -15.324], [-0.007, 6.551, -15.323], [-2.191, 4.365, -15.271], [2.179, 4.365, -15.27], [2.178, 6.55, -14.462], [4.365, 4.366, -14.444], [-0.006, 4.363, -14.444], [2.176, 2.18, -14.439], [2.179, 4.343, -12.655], [-2.187, 4.388, -12.654], [0.061, 6.55, -12.459], [-0.082, 2.179, -12.446], [2.183, 3.705, -9.98], [-2.19, 5.045, -9.98], [-0.005, 4.371, -8.536], [4.366, 4.371, -8.535], [-0.056, 2.186, -6.968], [0.058, 6.556, -6.967], [-2.185, 2.185, -5.408], [2.185, 2.185, -5.408], [-2.185, 4.37, -3.863], [2.185, 4.37, -3.863], [0.0, 0.0, -2.318], [0.0, 4.37, -2.318], [0.0, 2.185, -0.772], [0.0, 6.555, -0.772], [2.185, 6.555, 0.772], [2.185, 2.185, 0.772], [-2.185, 4.37, 2.318], [2.185, 4.37, 2.318], [0.0, 0.0, 3.863], [0.0, 4.37, 3.863], [0.0, 2.185, 5.408], [0.0, 6.555, 5.408], [-2.186, 2.185, 6.942], [2.184, 2.185, 6.942], [-2.182, 4.37, 8.5], [2.188, 4.37, 8.5], [0.001, 4.372, 10.004], [0.001, 0.002, 10.004], [0.004, 2.185, 11.577], [0.004, 6.556, 11.577], [-4.367, 4.374, 13.492], [0.003, 4.374, 13.492], [-2.183, 6.557, 13.516], [-2.183, 2.187, 13.516], [-2.183, 4.373, 14.324], [2.187, 4.373, 14.324], [0.002, 6.558, 14.425], [0.002, 2.188, 14.425], [-3.269, 3.287, 15.225], [1.101, 3.287, 15.225], [3.274, 5.457, 15.225], [-1.096, 5.457, 15.225], [-1.092, 3.28, 16.117], [-1.092, 7.65, 16.117], [1.095, 5.465, 16.117], [-3.275, 5.465, 16.117], [-1.092, 5.463, 17.014], [1.096, 3.283, 17.014], [-3.274, 3.283, 17.014], [-1.092, 1.093, 17.014], [-2.184, 4.373, 17.886], [0.002, 2.188, 17.88], [0.002, 6.558, 17.88], [2.187, 4.373, 17.886], [-2.183, 2.188, 18.757], [-4.368, 4.373, 18.756], [0.002, 4.373, 18.756], [-2.183, 6.558, 18.757], [-2.183, 4.373, 19.64], [0.002, 2.188, 19.637], [0.002, 6.558, 19.637], [2.187, 4.373, 19.64], [-3.276, 3.28, 20.511], [-1.091, 1.095, 20.51], [-1.091, 5.465, 20.51], [1.094, 3.28, 20.511], [1.094, 5.466, 21.388], [-1.091, 7.651, 21.389], [-1.091, 3.281, 21.389], [-3.276, 5.466, 21.389], [-3.276, 3.28, 22.267], [-1.091, 1.095, 22.266], [-1.091, 5.465, 22.266], [1.093, 3.28, 22.267], [0.001, 6.557, 23.134], [2.186, 4.374, 23.134], [-2.183, 4.373, 23.135], [0.0, 2.187, 23.136]]}, "structure_relaxed_in_r2scan": {"lattice_angstrom": [[4.37, 4.37, 0.0], [-4.37, 4.37, 0.0], [-3.267, 1.102, 41.062]], "species": ["Ti", "Ti", "Ti", "Ti", "B", "B", "B", "B", "B", "B", "B", "B", "Ti", "Ti", "Ti", "Ti", "Al", "Al", "Sb", "Sb", "Sb", "Sb", "Al", "Al", "Sb", "Sb", "Al", "Al", "Sb", "Sb", "Al", "Al", "Sb", "Sb", "Al", "Al", "Sb", "Sb", "Al", "Al", "Sb", "Sb", "Al", "Al", "Sb", "Sb", "Al", "Al", "Sb", "Sb", "Ti", "Ti", "Ti", "Ti", "B", "B", "B", "B", "B", "B", "B", "B", "Ti", "Ti", "Ti", "Ti", "B", "B", "B", "B", "B", "B", "B", "B", "Ti", "Ti", "Ti", "Ti", "B", "B", "B", "B", "B", "B", "B", "B", "Ti", "Ti", "Ti", "Ti", "B", "B", "B", "B", "B", "B", "B", "B"], "cartesian_positions_angstrom": [[1.081, 1.089, -17.02], [-1.099, 3.269, -17.022], [3.27, 3.268, -17.019], [1.079, 5.458, -17.022], [3.271, 5.456, -16.136], [1.081, 7.642, -16.133], [1.085, 3.27, -16.128], [-1.103, 5.458, -16.129], [-0.008, 2.18, -15.308], [-0.008, 6.55, -15.307], [-2.194, 4.361, -15.248], [2.177, 4.368, -15.249], [2.176, 6.55, -14.454], [4.362, 4.364, -14.437], [-0.008, 4.363, -14.437], [2.175, 2.181, -14.424], [2.176, 4.34, -12.666], [-2.194, 4.39, -12.666], [0.071, 6.551, -12.421], [-0.094, 2.176, -12.413], [2.181, 3.683, -9.952], [-2.19, 5.053, -9.953], [-0.004, 4.369, -8.515], [4.366, 4.369, -8.515], [-0.059, 2.184, -6.949], [0.058, 6.554, -6.949], [-2.185, 2.185, -5.408], [2.185, 2.185, -5.408], [-2.185, 4.37, -3.863], [2.185, 4.37, -3.863], [0.0, 0.0, -2.318], [0.0, 4.37, -2.318], [0.0, 2.185, -0.772], [0.0, 6.555, -0.772], [2.185, 6.555, 0.772], [2.185, 2.185, 0.772], [-2.185, 4.37, 2.318], [2.185, 4.37, 2.318], [0.0, 0.0, 3.863], [0.0, 4.37, 3.863], [0.0, 2.185, 5.408], [0.0, 6.555, 5.408], [-2.185, 2.185, 6.935], [2.185, 2.185, 6.935], [-2.186, 4.37, 8.465], [2.184, 4.37, 8.465], [-0.001, 4.372, 9.969], [-0.001, 0.002, 9.969], [0.001, 2.186, 11.551], [0.001, 6.556, 11.552], [-4.369, 4.373, 13.548], [0.001, 4.372, 13.548], [-2.185, 6.559, 13.546], [-2.185, 2.189, 13.546], [-2.184, 4.373, 14.347], [2.186, 4.373, 14.347], [0.001, 6.559, 14.463], [0.001, 2.189, 14.463], [-3.273, 3.284, 15.25], [1.097, 3.284, 15.25], [3.276, 5.465, 15.247], [-1.094, 5.465, 15.247], [-1.087, 3.278, 16.142], [-1.087, 7.648, 16.142], [1.09, 5.471, 16.142], [-3.28, 5.471, 16.142], [-1.093, 5.464, 17.032], [1.096, 3.284, 17.032], [-3.274, 3.284, 17.032], [-1.093, 1.094, 17.032], [-2.184, 4.374, 17.898], [0.001, 2.189, 17.894], [0.001, 6.559, 17.894], [2.186, 4.374, 17.898], [-2.184, 2.19, 18.774], [-4.368, 4.374, 18.776], [0.002, 4.374, 18.776], [-2.184, 6.56, 18.774], [-2.184, 4.374, 19.657], [0.001, 2.189, 19.659], [0.001, 6.559, 19.659], [2.186, 4.374, 19.658], [-3.276, 3.282, 20.523], [-1.092, 1.096, 20.523], [-1.092, 5.466, 20.523], [1.094, 3.282, 20.523], [1.093, 5.466, 21.406], [-1.092, 7.651, 21.406], [-1.092, 3.281, 21.406], [-3.277, 5.466, 21.407], [-3.276, 3.281, 22.286], [-1.092, 1.097, 22.284], [-1.091, 5.466, 22.284], [1.093, 3.281, 22.286], [0.001, 6.558, 23.148], [2.186, 4.375, 23.146], [-2.182, 4.374, 23.147], [-0.0, 2.189, 23.149]]}}], "notes_on_the_results": {"notes": ["in cells 1 and 2 the two interfaces together are rich in the semiconductor's anions, as the search could choose among a face's endings and add atoms; a real contact with fewer to draw on could have another barrier", "the search could add or remove atoms at the chemical potentials given, as if from a reservoir, and the interface energy includes what that gained; had the two crystals been their only source, with pure elements left over, the same cells would give 3.64 J/m², or less if those elements reacted in turn"]}, "run_times": ["structure search with the learned potential PET-MAD, 3 runs (98 to 241 atoms): 455 to 1,401 s each on 16 vCPUs (AMD EPYC).", "r²SCAN relaxation in our DFT code, 2 runs (98 to 241 atoms): 99 to 490 s each on 16 vCPUs (AMD EPYC, Intel Xeon).", "r²SCAN single point in our DFT code (241 atoms): 186 s on 60 vCPUs (AMD EPYC).", "r²SCAN single point in our DFT code (98 atoms): 58 s on 16 vCPUs (AMD EPYC)."]}